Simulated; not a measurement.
{"formula": "Ru2PdPt9", "space_group": "P4/mmm", "property": "relaxed structure and formation energy", "method": {"name": "r²SCAN", "program": "dft", "known_error": "On alloys and other crystals with few anions or none in our tests, it missed measured formation enthalpies by 0.05 eV per atom and volumes by 1.5% on average. Its competing phases and elements may have used any of our builds. Put on one zero, their energies agreed within 0.13 meV per atom in nine of ten, but about one magnetic run in fifty ended in another state."}, "notes": ["A learned potential took the relaxation's first steps, and DFT finished it. No distortion of lower symmetry was looked for, except any that an order of spins or orbitals brings, so the crystal may be unstable against one.", "The values with spin–orbit coupling rest on a further run, with no atom moved and the spins started along c. All the others leave it out.", "The hull is built from a list of measured and predicted phases of these elements, in the same method. Most of those were relaxed by a learned potential and then loosely by DFT, which in a few left the potential's cell as it was.", "In our tests the cohesive energies of 22 transition metals missed by 0.4 eV per atom on average, and a compound carries its elements' errors in proportion.", "The states at the Fermi level are averaged over about 0.1 eV.", "A label such as Pt1 counts that element's sites, in the structure's order.", "The formation energy is relative to hcp Ru, fcc Pd (ferromagnetic in r²SCAN, unlike the real metal; the moments lower that metal by about 10 meV per Pd atom) and fcc Pt.", "Our list of phases has no other structure of this formula, so none was compared.", "The magnetic orders were compared without spin–orbit coupling, which is strong on Ru, and can change which is lowest.", "r²SCAN can give a metal moments that are too large, or that the real one lacks, and can choose the wrong order."], "values": {"formation_energy_eV_per_atom": 0.005, "energy_above_hull_meV_per_atom": 27, "cohesive_energy_eV_per_atom": 5.65, "band_gap_eV": 0.0, "states_at_fermi_level_per_eV_per_atom": 1.22, "unenhanced_sommerfeld_coefficient_mJ_per_K2_per_mol_of_atoms": 2.88, "density_g_per_cm3": 18.91, "volume_Å3_per_atom": 15.11, "magnetic_order": "antiferromagnetic", "kind_of_order_is_decided_in_this_method": true, "net_moment_μB_per_formula_unit": 0.0, "formation_energy_with_spin_orbit_eV_per_atom": 0.007, "band_gap_with_spin_orbit_eV": 0.0, "states_at_fermi_level_with_spin_orbit_per_eV_per_atom": 1.22, "dimensions_of_bonding": 3, "is_polar": false, "nearest_neighbours_Å": {"Ru–Pt": 2.73, "Pt–Pt": 2.76, "Pd–Pt": 2.77}, "neighbours": {"Ru": "12 Pt (4 at 2.73, 4 at 2.77 and 4 at 2.79 Å) [cuboctahedron]", "Pd": "12 Pt (4 at 2.77 and 8 at 2.80 Å) [cuboctahedron]", "Pt1": "4 Pd at 2.77 Å and 8 Pt at 2.80 Å [cuboctahedron]", "Pt2": "8 Pt (4 at 2.76 and 4 at 2.77 Å) and 4 Ru at 2.79 Å [cuboctahedron]", "Pt3": "8 Pt at 2.76 Å and 4 Ru at 2.77 Å [cuboctahedron]", "Pt4": "2 Ru at 2.73 Å, 8 Pt (2 at 2.76, 4 at 2.77 and 2 at 2.80 Å) and 2 Pd at 2.80 Å [cuboctahedron]"}, "shortest_distances_of_other_pairs_Å": {"Ru–Pd": 3.9, "Ru–Ru": 3.92, "Pd–Pd": 3.92}, "lowest_mixture_of_other_formulas": [{"formula": "PdPt3", "space_group": "Cmmm", "share_of_atoms": 0.333, "formation_energy_eV_per_atom": -0.03, "structure_is_from": "Alexandria"}, {"formula": "RuPt", "space_group": "P4/nmm", "share_of_atoms": 0.333, "formation_energy_eV_per_atom": -0.037, "structure_is_from": "Alexandria"}, {"formula": "Pt", "share_of_atoms": 0.333}], "energy_above_that_mixture_meV_per_atom": 27}, "structure": {"cell": {"a": 3.924, "c": 11.774}, "sites": [["Ru", "2g", 0, 0, 0.3311], ["Pd", "1a", 0, 0, 0], ["Pt", "1c", 0.5, 0.5, 0], ["Pt", "2e", 0, 0.5, 0.5], ["Pt", "2h", 0.5, 0.5, 0.3349], ["Pt", "4i", 0, 0.5, 0.1697]], "relaxed_in": "r²SCAN", "before_relaxation": {"source": "a calculated one from the Alexandria database", "space_group": "P4/mmm", "cell": {"a": 3.944, "c": 11.81}, "sites": [["Ru", "2g", 0, 0, 0.3326], ["Pd", "1a", 0, 0, 0], ["Pt", "1c", 0.5, 0.5, 0], ["Pt", "2e", 0, 0.5, 0.5], ["Pt", "2h", 0.5, 0.5, 0.3345], ["Pt", "4i", 0, 0.5, 0.1703]]}}, "run_times": {"relaxation_and_ground_state": ["The learned potential PET-MAD, first guess at the structure, which DFT may not use (12 atoms): 25 s on 4 vCPUs (AMD EPYC).", "r²SCAN single point, 8 runs (12 atoms): from 14 s (243 k-points, light settings) to 45 s (243 k-points, spin-polarised, light settings) on 4 vCPUs (Intel Xeon), summing to 3.9 min.", "r²SCAN single point, 12 runs (spin-polarised): from 10 s (12 atoms, 486 k-points) to 50 s (24 atoms, 100 k-points, light settings) on 16 vCPUs, summing to 5.0 min.", "r²SCAN relaxation, 3 runs (spin-polarised): from 12 s (12 atoms, 196 k-points, 6 steps) to 46 s (12 atoms, 486 k-points, 4 steps) on 16 vCPUs, summing to 1.7 min.", "r²SCAN single point (24 atoms, 100 k-points, spin-polarised, light settings): 44 s on 16 vCPUs (AMD EPYC).", "r²SCAN single point with band energies (24 atoms, 320 k-points, bands at 113 k-points, spin-polarised): 72 s on 16 vCPUs (AMD EPYC).", "r²SCAN single point with density of states (24 atoms, 60 k-points, 480-point k-mesh for the density of states, spin-polarised): 51 s on 16 vCPUs (Intel Xeon).", "r²SCAN+SOC single point with density of states (24 atoms, 60 k-points, 480-point k-mesh for the density of states): 3.5 min on 16 vCPUs (Intel Xeon).", "Together these used 3.8 vCPU-hours."]}}